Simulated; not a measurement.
{"formula": "CsBiCdCl6", "space_group": "P312", "property": "electric field gradients and quadrupole couplings", "method": {"name": "r²SCAN+rVV10", "program": "dft", "known_error": "In our tests on 74 crystals, 83 quadrupole couplings of various elements lay typically 10% from the measured ones, and within 25% four times in five, though small ones can be far off."}, "notes": ["The gradients are for atoms at rest. Vzz is the tensor's principal value of largest size. A coupling is the size of eQVzz/h, for the isotope's tabulated quadrupole moment Q (Stone, IAEA, INDC(NDS)-0833, 2021, and for Bi arXiv:2503.19488). The gradients are calculated with harder PAW data than usual, which can change the gradients at elements other than Bi by about a tenth.", "Spin–orbit coupling is left out, which can move the gradients at and beside Bi. In our tests it moved some heavy elements' by next to nothing, and Bi's in Bi₂Se₃ by over half.", "The remaining notes are on the crystal's structure and ground state.", "Without spin–orbit coupling, the gap in r²SCAN+rVV10 of a compound of Pb, Bi or Po can be far wider than the real one, as it is in PbTe and Bi₂Te₃.", "With spin–orbit coupling a gap in r²SCAN+rVV10 is usually too narrow, so it needn't be nearer the real one than the gap without."], "structure": {"cell": {"a": 6.95, "c": 7.555}, "sites": [["Cs", "1a", 0, 0, 0], ["Bi", "1d", "1/3", "2/3", 0.5], ["Cd", "1f", "2/3", "1/3", 0.5], ["Cl", "6l", 0.3797, 0.0094, 0.7046]], "relaxed_in": "r²SCAN+rVV10", "starting_structure": "a calculated one from the Alexandria database"}, "values": {"sites": {"Cs": {"Vzz_1e21_V_per_m2": -4.13, "asymmetry": 0.0, "isotope": "133Cs", "quadrupole_coupling_size_MHz": 0.342, "highest_NQR_line_MHz": 0.073}, "Bi": {"Vzz_1e21_V_per_m2": 0.83, "asymmetry": 0.0, "Vzz_axis": "along c", "isotope": "209Bi", "quadrupole_coupling_size_MHz": 8.47, "highest_NQR_line_MHz": 1.41}, "Cd": {"Vzz_1e21_V_per_m2": -0.4, "asymmetry": 0.0}, "Cl": {"Vzz_1e21_V_per_m2": -8.09, "asymmetry": 0.7, "isotope": "35Cl", "quadrupole_coupling_size_MHz": 16.0, "highest_NQR_line_MHz": 8.62}}}, "ground_state": {"method": "r²SCAN+rVV10", "program": "dft", "energy_above_hull_meV_per_atom": 36, "magnetic_order": "none"}, "notes_on_the_results": {"notes": ["By Löwdin's projections, Bi's p orbital along the axis of Vzz holds 0.60 electrons, and the two across it 0.61 each on average. These counts move charge from anions to cations, so they compare only between sites with like neighbours, and to about 0.03 electron. In our tests an imbalance of under 0.2 electron followed the gradient poorly."]}, "run_times": {"this_property": ["r²SCAN+rVV10 single point with electric field gradients (9 atoms, 150 k-points, 800 eV cutoff): 89 s on 4 vCPUs (Intel Xeon).", "r²SCAN+rVV10 single point (9 atoms, 150 k-points): 28 s on 4 vCPUs (Intel Xeon).", "Together these used 7.8 vCPU-minutes."]}}